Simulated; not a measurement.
{"formula": "Al2TiO5", "space_group": "Cmcm", "property": "electric field gradients and quadrupole couplings", "method": {"name": "r²SCAN", "program": "dft", "known_error": "In our tests on 74 crystals, 83 quadrupole couplings of various elements lay typically 10% from the measured ones, and within 25% four times in five, though small ones can be far off."}, "notes": ["The gradients are for atoms at rest. Vzz is the tensor's principal value of largest size. A coupling is the size of eQVzz/h, for the isotope's tabulated quadrupole moment Q (Stone, IAEA, INDC(NDS)-0833, 2021). A site's number counts its element's sites in the structure's order.", "The remaining notes are on the crystal's structure and ground state.", "In a wide-gap oxide of Ti, V, Nb, Ta, Mo or W, the gap in r²SCAN is typically 0 to 15% below the measured edge of absorption, by our tests."], "values": {"sites": {"Al": {"Vzz_1e21_V_per_m2": 1.89, "asymmetry": 0.69, "Vzz_axis": "towards a neighbouring O", "isotope": "27Al", "quadrupole_coupling_size_MHz": 6.68, "highest_NQR_line_MHz": 1.86}, "Ti": {"Vzz_1e21_V_per_m2": 1.87, "asymmetry": 0.47, "isotope": "49Ti", "quadrupole_coupling_size_MHz": 11.2, "highest_NQR_line_MHz": 2.34}, "O1": {"Vzz_1e21_V_per_m2": -2.11, "asymmetry": 0.67, "isotope": "17O", "quadrupole_coupling_size_MHz": 1.3, "highest_NQR_line_MHz": 0.364}, "O2": {"Vzz_1e21_V_per_m2": 1.57, "asymmetry": 0.18, "isotope": "17O", "quadrupole_coupling_size_MHz": 0.969, "highest_NQR_line_MHz": 0.289}, "O3": {"Vzz_1e21_V_per_m2": 1.92, "asymmetry": 0.34, "isotope": "17O", "quadrupole_coupling_size_MHz": 1.19, "highest_NQR_line_MHz": 0.348}}}, "structure": {"cell": {"a": 3.592, "b": 9.346, "c": 9.67}, "sites": [["Al", "8f", 0, 0.1405, 0.0557], ["Ti", "4c", 0, 0.8159, 0.25], ["O", "4c", 0, 0.2359, 0.25], ["O", "8f", 0, 0.0445, 0.617], ["O", "8f", 0, 0.3125, 0.5665]], "relaxed_in": "r²SCAN", "starting_structure": "a calculated one from the Materials Project"}, "ground_state": {"method": "r²SCAN", "program": "dft", "energy_above_hull_meV_per_atom": 22, "magnetic_order": "none"}, "notes_on_the_results": {"notes": ["By Löwdin's projections, Al's p orbital along the axis of Vzz holds 0.41 electrons, and the two across it 0.42 each on average. These counts move charge from anions to cations, so they compare only between sites with like neighbours, and to about 0.03 electron. So small an imbalance says little about the gradient."]}, "run_times": {"this_property": ["r²SCAN single point with electric field gradients (16 atoms, 288 k-points): 11 s on 4 vCPUs (AMD EPYC).", "r²SCAN single point (16 atoms, 288 k-points): 14 s on 4 vCPUs (AMD EPYC).", "Together these used 1.7 vCPU-minutes."]}}